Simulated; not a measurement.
{"property": "how strain changes a hop's barrier", "host": "polar orthorhombic HfO2", "formula": "HfO2", "defect": "an interstitial Ta", "symbol": "Ta_i", "method": "Plane-wave PAW DFT, in a supercell of 144 sites with one k-point away from Γ, Gaussian smearing of 0.01 eV and no symmetry, at 0 K and without vibrations, dispersion or spin–orbit coupling. The starts are the lowest form and the highest saddle of the lowest path for long-range travel that a search with elastic bands had found in r²SCAN, without strain and with an older build. r²SCAN relaxed the atoms to 0.005 eV/Å without strain, and to 0.01 at each strain of the series. The saddle, to twice those forces, came from a minimum-mode search that tested its curvature and order once but not its ends, and was mostly followed by relaxations across that mode and our own Newton steps along it. HSE06 and PBEsol each moved the atoms again, without strain. Each method has its own lattice and elastic constants, and its cutoff's middle is 570 eV in r²SCAN, 510 eV in HSE06 and 510 eV in PBEsol. Each relaxed cell was searched for lower electronic states, with an open shell's net spin held. A strained one starts from the unstrained structure and magnetic order, so another form may come lower under strain. Dipoles come from the stress less the perfect supercell's, averaged over the defect's own symmetry. Charged formation energies have Kumagai and Oba's correction, with r²SCAN's static permittivity and its slope in the strain. Their dipoles take the band edge's own slope, in place of the program's estimated offset. A barrier is a plain difference of energies.", "known_error": "This kind missed its check against measurements. The main methods missed five measured migration volumes, all small, by 93% of their mean size on average. Only one was in a host with a gap, germanium, where r²SCAN has the right sign but over twice the size. No saddle's anisotropy was checked. A migration volume can depend on the supercell's size, mostly in oxides and Ge. In r²SCAN a larger supercell changed 13 of 77 migration volumes by over 10% and 0.5 Å³, with a median of 19% among those. Ten of them were among the 32 in oxides, and two among the five in Ge.", "definitions": "Strain and stress are positive in tension. The conventional cell's a lies along x and its b in the plane of x and y, and tensors are listed as xx, yy, zz, yz, xz and xy. The elastic dipole is minus the formation energy's slope in the strain, with the atoms' chemical potentials fixed. The relaxation volume is that energy's slope in the pressure, where 1 Å³ is 6.24 meV/GPa. It's the crystal's change of volume at a fixed number of sites. An atom's listed neighbours are only its nearest, and may leave out bonds that are over about a tenth longer. A charged defect's values depend on where its electrons go, and have the Fermi level tied to the valence band's top unless they name the conduction band. Where a strain splits either edge, dipoles and slopes take its mean. The barrier is the saddle's energy over the lowest form's, which needn't lie beside it, and leaves out the defect's formation. The migration dipole is the saddle's less the mean over the lowest form's orientations, and a positive migration volume means that pressure raises the barrier. Under biaxial strain the crystal is a film on the named plane with a free face, and under uniaxial stress a bar along the named direction with free sides, both by linear elasticity.", "notes": ["In the search its energy depended noticeably on the supercell's size.", "Another saddle on the path lay within 0.15 eV of this one, and could become the highest under strain.", "Another path's top lay within 0.15 eV of this saddle, and could come lower under strain.", "This charge needn't be the stable one at a given Fermi level.", "Without strain, one such path runs only along one line, or any equivalent one, and the search found none as low that spreads further.", "All the methods share a supercell and k-point that needn't have the host's symmetry. Where an unpaired electron has nearly equal orbitals to choose from, that can pick one or turn the dipole.", "At a biaxial strain of +1% in r²SCAN, the lowest form may have changed its form, as an atom moved 0.29 Å and its energy is 52 meV higher than the stresses account for.", "At a biaxial strain of +2% in r²SCAN, the lowest form may have changed its form, as an atom moved 0.50 Å and its energy is 17 meV lower than the stresses account for."], "host_crystal": {"space_group": "Pca2_1", "a_b_c_Å": {"r²SCAN": [5.246, 5.03, 5.059], "HSE06": [5.245, 5.034, 5.061], "PBEsol": [5.228, 5.018, 5.042]}, "volume_per_atom_Å3": {"r²SCAN": 11.12, "HSE06": 11.14, "PBEsol": 11.02}, "bulk_modulus_GPa": {"r²SCAN": 223, "HSE06": 222, "PBEsol": 222}, "elastic_constants_in_r²SCAN_GPa": {"C11": 391, "C12": 149, "C13": 112, "C22": 419, "C23": 134, "C33": 411, "C44": 98, "C55": 94, "C66": 138}, "band_gap_eV": {"r²SCAN": 4.94, "HSE06": 6.09, "PBEsol": 4.34}, "gap_under_pressure_meV_per_GPa": {"r²SCAN": 11.1, "HSE06": 8.8, "PBEsol": 11.4}}, "lowest_form": {"charge": 2, "net_spin_μB": 1, "structure_in_r²SCAN": {"point_group_within_0.04_Å": "1", "in_words": "One Ta lies between the sites, with 6 O at 2.02 to 2.25 Å, 1 O at 2.45 Å and 6 Hf at 2.71 to 2.92 Å. One O has 1 Ta at 2.02 Å, 2 Hf at 2.15 to 2.21 Å and 1 Hf at 2.41 Å, and lies 0.56 Å from a site of O, which in the perfect crystal has 3 neighbours at a mean 2.10 Å. The host's other largest moves are Hf by 0.31 Å. The largest moments, in μB, are 0.48 on Ta.", "nearest_atoms_Å": ["O 0.55 0.57 -0.62", "Ta -0.55 -0.57 0.62", "O -1.58 -1.71 -0.79", "O -1.90 -1.81 1.72", "Hf -0.48 2.14 0.43", "O -1.04 0.82 2.18", "Hf -0.12 -0.74 -2.27", "O 0.70 -2.00 1.76", "O -2.12 0.81 -0.22", "Hf 2.26 -0.71 0.49", "O 0.98 -1.92 -0.74", "Hf -0.58 -3.29 0.55", "Hf -0.16 -0.74 3.31", "Hf -3.36 -0.80 0.47"]}, "Bader_charges_and_volumes_in_r²SCAN": "Ta +1.79 e and 10.6 Å³; O -1.34 e and 10.6 Å³; the perfect host's Hf +2.74 e and 9.8 Å³; the perfect host's O -1.37 e and 11.8 Å³", "elastic_dipole_eV": {"r²SCAN": [27.3, 22.6, 26.7, -0.9, 1.6, 4.1], "HSE06": [26.8, 22.1, 26.2, -1.1, 1.8, 4.4], "PBEsol": [25.1, 22.3, 25.1, -0.9, 1.8, 4.7]}, "relaxation_volume_Å3": {"r²SCAN": 18.5, "HSE06": 18.3, "PBEsol": 17.5}, "relaxation_volume_with_the_Fermi_level_at_the_conduction_band_Å3": {"r²SCAN": 22.0, "HSE06": 21.1, "PBEsol": 21.2}}, "saddle": {"charge": 2, "net_spin_μB": 1, "structure_in_r²SCAN": {"point_group_within_0.04_Å": "1", "in_words": "One Ta lies between the sites, with 5 O at 1.94 to 2.19 Å and 2 Hf at 2.56 to 2.68 Å. One O has 1 Ta at 1.94 Å and 3 Hf at 2.12 to 2.17 Å, and lies 0.55 Å from a site of O, which in the perfect crystal has 4 neighbours at a mean 2.18 Å. The host's other largest moves are O by 0.89 Å, Hf by 0.60 Å, O by 0.54 Å and O by 0.53 Å. The largest moments, in μB, are 0.45 on Ta and 0.16 on Hf.", "nearest_atoms_Å": ["O 0.00 -0.83 -0.50", "Ta 0.00 0.83 0.50", "O 1.71 1.81 0.72", "O -1.24 2.50 0.71", "O -0.58 -0.48 2.03", "Hf -1.58 -1.84 -1.50", "Hf 0.77 -2.03 1.12", "Hf 1.24 0.34 -1.84", "O 0.05 1.92 -1.41", "Hf -2.44 0.69 1.23"]}, "Bader_charges_and_volumes_in_r²SCAN": "Ta +1.89 e and 11.7 Å³; O -1.32 e and 10.0 Å³", "elastic_dipole_eV": {"r²SCAN": [38.7, 27.2, 28.8, 6.9, -3.8, 0.3], "HSE06": [39.3, 26.7, 29.6, 7.3, -4.1, 0.9], "PBEsol": [35.4, 23.7, 26.2, 7.0, -1.9, 0.2]}, "relaxation_volume_Å3": {"r²SCAN": 22.9, "HSE06": 23.4, "PBEsol": 20.6}, "relaxation_volume_with_the_Fermi_level_at_the_conduction_band_Å3": {"r²SCAN": 26.5, "HSE06": 26.2, "PBEsol": 24.2}}, "hop": {"largest_moves_between_its_ends": "Ta by (0.6, -0.1, 1.0) Å and O by (0.2, 0.1, -1.1) Å", "barrier_eV": {"r²SCAN": 2.36, "HSE06": 2.52, "PBEsol": 2.36}, "migration_dipole_eV": {"r²SCAN": [11.5, 4.7, 2.2, 6.9, -3.8, 0.3], "HSE06": [12.5, 4.7, 3.4, 7.3, -4.1, 0.9], "PBEsol": [10.3, 1.5, 1.1, 7.0, -1.9, 0.2]}, "migration_volume_Å3": {"r²SCAN": 4.5, "HSE06": 5.2, "PBEsol": 3.1}, "slopes_of_the_barrier": {"meV_per_%_of_biaxial_strain": {"(0 0 1)": {"r²SCAN": -148, "HSE06": -152, "PBEsol": -110}}, "meV_per_%_of_strain_under_uniaxial_stress": {"[1 0 0]": {"r²SCAN": -97, "HSE06": -106, "PBEsol": -96}}}, "classical_rates_with_an_assumed_prefactor_of_1e13_per_s": {"at_400_°C": {"log10_of_hops_per_s": {"r²SCAN": -4.7, "HSE06": -5.8, "PBEsol": -4.7}, "factor_at_1_GPa_of_pressure": {"r²SCAN": 0.62, "HSE06": 0.57, "PBEsol": 0.72}, "range_of_the_methods_in_decades": 1.2}}}, "agreement_of_the_methods": "Each of the defect's volumes and slopes has 3 methods. Of the 7 that aren't close to zero, they agree on every sign, and their range is a median 10% of the largest size.", "series_in_r²SCAN": {"hydrostatic_pressure": {"volume_change_%": [-1.5, 0.0, 1.5], "pressure_GPa": [3.49, 0.0, -3.19], "lowest_form": {"mean_distance_from_Ta_to_its_6_nearest_O_Å": [2.139, 2.142, 2.139]}, "saddle": {"mean_distance_from_Ta_to_its_4_nearest_O_Å": [2.021, 2.028, 2.036]}, "barrier_eV": [2.447, 2.361, 2.263]}, "biaxial_strain_on_(0 0 1)": {"strain_%": [-2.0, -1.0, 0.0, 1.0, 2.0], "stress_GPa": [-10.48, -5.03, 0.0, 4.53, 8.4], "volume_change_per_unit_strain": 1.4, "lowest_form": {"mean_distance_from_Ta_to_its_6_nearest_O_Å": [2.141, 2.143, 2.142, 2.107, 2.106]}, "saddle": {"mean_distance_from_Ta_to_its_4_nearest_O_Å": [2.004, 2.014, 2.028, 2.037, 2.047]}, "barrier_eV": [2.617, 2.502, 2.361, 2.22, 2.27]}, "uniaxial_stress_along_[1 0 0]": {"strain_%": [-1.0, 0.0, 1.0], "stress_GPa": [-3.38, 0.0, 3.15], "volume_change_per_unit_strain": 0.52, "lowest_form": {"mean_distance_from_Ta_to_its_6_nearest_O_Å": [2.148, 2.142, 2.13]}, "saddle": {"mean_distance_from_Ta_to_its_4_nearest_O_Å": [2.021, 2.028, 2.032]}, "barrier_eV": [2.458, 2.361, 2.269]}}, "run_times": ["r²SCAN relaxation and search for lower states of the perfect supercell, in the DFT code (144 atoms): 171 s on 16 vCPUs (AMD EPYC).", "r²SCAN relaxation and search for lower states, in the DFT code, 2 runs (145 atoms): 196 to 995 s each on 16 vCPUs (AMD EPYC, Intel Xeon).", "r²SCAN relaxations and searches for lower states under strain of the perfect supercell, in the DFT code, 3 runs (144 atoms): 252 to 462 s each on 16 vCPUs (AMD EPYC).", "r²SCAN relaxations and searches for lower states under strain, in the DFT code (145 atoms): 3,427 s on 16 vCPUs (AMD EPYC).", "r²SCAN saddle search and search for lower states, in the DFT code (145 atoms): 2,062 s on 16 vCPUs (AMD EPYC).", "r²SCAN saddle searches and searches for lower states under strain, in the DFT code (145 atoms): 8,287 s on 16 vCPUs (AMD EPYC).", "HSE06 relaxation and search for lower states of the perfect supercell, in the DFT code (144 atoms): 43 s on one H200.", "HSE06 relaxation and search for lower states, in the DFT code (145 atoms): 63 s on one H100.", "HSE06 saddle search and search for lower states, in the DFT code (145 atoms): 85 s on one H100.", "PBEsol relaxation and search for lower states of the perfect supercell, in the DFT code (144 atoms): 105 s on 8 vCPUs (AMD EPYC).", "PBEsol relaxation and search for lower states, in the DFT code (145 atoms): 331 s on 8 vCPUs (AMD EPYC).", "PBEsol saddle search and search for lower states, in the DFT code (145 atoms): 466 s on 8 vCPUs (AMD EPYC)."]}